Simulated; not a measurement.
{"formula": "ScInO3", "space_group": "R-3", "property": "point defect", "of": {"defect": "Mg on In's site"}, "method": {"name": "r²SCAN supercell at one k-point, searched from several starting structures in PBEsol, relaxed in VASP, given its energies by single points in our DFT code, corrected for its size, and set against HSE06's band edges", "program": "VASP 6.6.1 for the supercells' structures, with our DFT code for their energies, our DFT code for the band edges and the permittivity, and pydefect 0.10.1 for the correction", "known_error": "Twenty-four acceptors' levels were 0.26 eV from measured ones on average, and mostly too deep, and localised holes were up to 0.8 eV too deep; formation energies were 0.5 eV off for Schottky and Frenkel pairs, nearly all in halides, and a like calculation of neutral oxygen vacancies was 0.8 eV off. All those tests but the oxygen vacancies' had VASP's energies for the supercells, and not our DFT code's. The cells weren't relaxed again in our DFT code, which would usually change the energies only slightly. A capture's relaxation and emission peak are more sensitive to that."}, "notes": ["Charges from +1 to −1 were calculated, in a supercell of 60 atoms whose images lie 9.6 Å apart. There, at one mean-value k-point, away from Γ, VASP relaxed nine defect structures with PBEsol, and then, with r²SCAN, the best at each charge that the defect held. A relaxation stops, often at its first step in the second functional, once it is predicted to gain under 4 meV more in the first or 8 meV in the second, and that gain is counted. One that runs out of steps may have up to 50 meV left. The size correction (after Kumagai and Oba) uses a static permittivity of 14.4 to 16.0 by axis.", "The remaining notes are on the crystal's structure and ground state.", "The gap in r²SCAN is typically 20 to 30% too narrow, by our tests."], "caution": "Some of these results are doubtful; see the notes after them.", "values": {"host_band_gap_eV": 4.88, "stable_charges": [0, -1], "further_charges_may_be_stable": true, "transition_levels": [{"charges": "0/-1", "above_valence_band_eV": 1.03, "below_conduction_band_eV": 3.85, "kind": "hole localised at the defect"}], "formation_energy_with_fermi_level_at_valence_band_top_eV": {"+1": null, "0": 1.89, "-1": 2.92}, "formation_energy_with_fermi_level_in_mid_gap_eV": 0.48, "growth_for_these_energies": {"favours_the_defect": "most", "chemical_potentials_from_elements_at_0_K_eV": {"Mg": -4.85, "In": -2.98}, "in_equilibrium_with": ["the phases into which the crystal would decompose, in its place", "O₂ gas at 1000 K and 1 bar", "solid In₂O₃ from the Materials Project", "solid MgO from the Materials Project"]}, "unpaired_electrons": {"0": 1, "-1": 0}, "capture_of_a_carrier": {"charge_before": 0, "captures": "electron", "zero_phonon_line_eV": 3.85, "relaxation_energy_eV": 1.13, "mean_phonon_energy_meV": 53, "huang_rhys_factor": 21.5, "classical_barrier_to_nonradiative_capture_eV": 1.64, "emission_peak_if_radiative_eV": 2.72, "emission_width_at_300_K_eV": 0.65}}, "structure": {"cell": {"a": 5.418, "c": 14.408}, "sites": [["Sc", "6c", 0, 0, 0.1455], ["In", "6c", 0, 0, 0.3579], ["O", "18f", 0.0082, 0.3029, 0.7519]], "relaxed_in": "r²SCAN", "starting_structure": "a calculated one from the Open Quantum Materials Database"}, "ground_state": {"method": "r²SCAN", "program": "our DFT code", "energy_above_hull_meV_per_atom": 37, "magnetic_order": "none"}, "notes_on_the_results": {"notes": ["Aligned by the mean electrostatic potential, HSE06's valence-band top lies 0.70 eV below r²SCAN's, and its conduction-band bottom 0.27 eV above r²SCAN's, whose gap is 3.91 eV with the supercell's settings. Unless it is said below, a deep level stays put while those edges move, so its depth changes by that edge's shift.", "The formation energies and levels are from single points in our DFT code with r²SCAN, at the same k-point, on the structures that VASP relaxed: the perfect cell's and the defect's at charges of +1, 0 and −1, and also as the trapped hole distorts it. The elements' energies are our DFT code's too, as the chemical potentials are. The structures, the spins, the orbitals that decide which states count and the relaxation that follows a capture are VASP's. So are r²SCAN's own gap and band edges above, and the energy by which the perfect crystal traps a carrier, which therefore compares only roughly with the energies here.", "At the level (0/−1) the hole is localised on a single O (one with 1 In, 1 Mg and 2 Sc neighbours). Its energy is taken from the orbital that it empties, in the distorted cell with that orbital filled, since r²SCAN would spread it out, and moves with the valence-band top from r²SCAN to HSE06. It isn't known whether the defect can turn positive, since no starting structure put a second hole into the first one's distortion.", "At a charge of −1, it has 6 O at 2.08 to 2.24 Å, where In had 6 O at 2.13 to 2.26 Å. At a charge of 0 the defect has the localised hole. 73% of its orbital is on one O. The O's 2 bonds to Sc, of 2.04 to 2.19 Å, lengthen by between 0.16 and 0.23 Å, its bond to Mg, of 2.08 Å, hardly changes, and its bond to In, of 2.23 Å, lengthens by 0.13 Å.", "These energies put the crystal 37 meV per atom above its competing phases of other formulas, so it is taken as level with them, which narrows the chemical potentials' range or fixes them.", "At a charge of 0 the defect can capture an electron from the conduction-band bottom, which frees 3.85 eV. The atoms then move, by 2.0 amu^½ Å in mass-weighted distance, and give 1.13 eV to phonons, so the emission peaks at 2.72 eV. Of that relaxation, 0.36 eV is the correction for the cell's size, mostly for the ions' polarisation beyond it. The motion and its forces are only those within the cell. By the forces that set off that motion, the phonons' mean energy is 53 meV, and so the Huang–Rhys factor is 21. That makes the band 0.57 eV wide at half its height in the cold, and 0.65 eV at 300 K. The two states' parabolas cross 1.6 eV up, which is the classical barrier to capture without light. Any error in HSE06's gap passes into these energies. Stiff modes rule the phonons' mean energy, so the Huang–Rhys factor is a lower bound. In our tests in GaN, this method's emission peaks were 0.15 to 0.9 eV too low.", "By this method a hole also traps itself in the perfect crystal, by 0.43 eV, so no more than the rest of its depth binds it to the defect.", "O₂ is taken as no richer than at 1000 K and 1 bar, and all else is at 0 K. With the Fermi level less than 1.96 eV below the conduction-band bottom its energy is below zero, so it would form until it had pushed the Fermi level back.", "Only the nearest neighbours are listed, so longer bonds may be left out. HSE06 often makes so wide a gap too narrow, by a few tenths of an eV or, in the widest, by over 2 eV, so levels may lie further from one edge or both than is given, and one just inside the true gap may be missed. The edges' error also passes into the formation energies of charged states, and of those with a shallow or localised carrier.", "With two or more holes, this defect may have a lower structure than the search found, since two O atoms can then bond, and not every pair was tried. So the values that this is likeliest to change aren't given, and the others are for the structures that were found."]}, "run_times": {"this_property": ["Our DFT code, r²SCAN single point, 6 runs: from 6 s (10 atoms, 98 k-points) to 25 s (60 atoms, 1 k-point, spin-polarised) on 4 vCPUs (Intel Xeon), summing to 92 s.", "Our DFT code, HSE06 single point with band energies (10 atoms, 50 k-points, bands at 2 k-points): 25 s on 16 vCPUs (AMD EPYC).", "Our DFT code, r²SCAN single point with band energies, 2 runs (10 atoms, 196 k-points): 4 s (bands at 4 k-points) and 20 s (bands at 16 k-points) on 4 vCPUs.", "Our DFT code, r²SCAN DFPT Γ-point phonons, permittivity and Born charges with their ground state (10 atoms, 98 k-points, further k-points of its own for the field's response): 34 s on 4 vCPUs (Intel Xeon Platinum 8488C).", "pydefect, finite-size charge corrections, 16 runs: 2 to 4 s each on 4 vCPUs, summing to 37 s.", "Its runs, timed or not, include those on the perfect crystal, and any on an element, but not those behind its hull of competing phases."]}}